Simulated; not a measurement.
{"formula": "Li2TeCl6", "space_group": "P-31m", "property": "effective masses", "method": {"name": "r²SCAN+rVV10 without spin–orbit coupling or phonons, as the bare bands' conductivity masses, averaged over each edge's carriers at 300 K", "program": "The DFT code and BoltzTraP2 26.3.1", "known_error": "In our tests against HSE06 with spin–orbit coupling, r²SCAN's mean masses were 8% off for the electrons of 12 semiconductors and 13% off for the holes of nine, which were mostly too light."}, "notes": ["A carrier's mass is the harmonic mean over directions.", "The distance to the next band is the least at one k-point, among the states within 0.1 eV of the edge.", "Spin–orbit coupling on its heavy atoms can change the masses markedly.", "The remaining notes are on the crystal's structure and ground state.", "The gap of a halide in r²SCAN+rVV10 is typically 25 to 35% too narrow, by our tests.", "With spin–orbit coupling a gap in r²SCAN+rVV10 is usually too narrow, so it needn't be nearer the real one than the gap without."], "structure": {"cell": {"a": 6.38, "c": 5.874}, "sites": [["Li", "2c", "1/3", "2/3", 0], ["Te", "1a", 0, 0, 0], ["Cl", "6k", 0.3335, 0, 0.2415]], "relaxed_in": "r²SCAN+rVV10", "starting_structure": "a calculated one, made by putting other elements into a structure from the Materials Project or the Crystallography Open Database and relaxing it with the learned potential PET-OMat"}, "values": {"electron_mass_mₑ": 1.6, "electron_masses_by_direction_mₑ": {"in the ab plane": 1.4, "along c": 2.5}, "electron_density_of_states_mass_mₑ": 1.5, "effective_density_of_conduction_states_at_300_K_per_cm3": 4.5e+19, "conduction_bottom_at": "A", "distance_to_the_next_conduction_band_eV": 0.17, "hole_mass_mₑ": 1.8, "hole_masses_by_direction_mₑ": {"in the ab plane": 2.4, "along c": 1.2}, "hole_density_of_states_mass_mₑ": 1.9, "effective_density_of_valence_states_at_300_K_per_cm3": 6.3e+19, "valence_top_at": "A", "distance_to_the_next_valence_band_eV": 1.09}, "ground_state": {"method": "r²SCAN+rVV10", "program": "dft", "energy_above_hull_meV_per_atom": 9, "magnetic_order": "none"}, "run_times": {"this_property": ["r²SCAN+rVV10 single point with band energies, 4 runs (9 atoms, 4×4×4 k-mesh): from 10 s (bands at 224 k-points) to 20 s (bands at 134 k-points) on 4 vCPUs, summing to 62 s.", "r²SCAN+rVV10 single point with band energies (9 atoms, 4×4×4 k-mesh, bands at 320 k-points): 5 s on 16 vCPUs (AMD EPYC).", "BoltzTraP2, band interpolation and Boltzmann transport (9 atoms, 4 bands, 378 irreducible k-points): 5 s on 4 vCPUs (Intel Xeon).", "Together these used 5.8 vCPU-minutes."]}}